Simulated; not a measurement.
{"formula": "K5(PO4)F2", "space_group": "Amm2", "property": "effective masses", "method": {"name": "r²SCAN without spin–orbit coupling or phonons, as the bare bands' conductivity masses, averaged over each edge's carriers at 300 K", "program": "The DFT code and BoltzTraP2 26.3.1", "known_error": "We have no test on bands as narrow as its holes', whose masses depend strongly on the functional, and whose real carriers often hop as small polarons, while in our tests the electrons' masses of 12 semiconductors were 8% off HSE06's."}, "notes": ["A carrier's mass is the harmonic mean over directions.", "The distance to the next band is the least at one k-point, among the states within 0.1 eV of the edge.", "Values are capped at 50 mₑ. A heavier mass is only rough, and the interpolation's noise can make it far too light.", "Coordinates of k are in the reciprocal axes of the conventional cell.", "The remaining notes are on the crystal's structure and ground state.", "The gap in r²SCAN is typically 20 to 30% too narrow, by our tests."], "structure": {"cell": {"a": 7.555, "b": 9.279, "c": 6.102}, "sites": [["K", "2a", 0, 0, 0], ["K", "8f", 0.2672, 0.1852, 0.4784], ["P", "2b", 0.5, 0, 0.9717], ["O", "4c", 0.3325, 0, 0.1197], ["O", "4e", 0.5, 0.1348, 0.8209], ["F", "4d", 0, 0.2243, 0.7362]], "relaxed_in": "r²SCAN", "starting_structure": "a calculated one from the Alexandria database"}, "values": {"electron_mass_mₑ": 0.63, "electron_masses_by_direction_mₑ": {"along b": 0.59, "along c": 0.63, "along a": 0.66}, "electron_density_of_states_mass_mₑ": 0.62, "effective_density_of_conduction_states_at_300_K_per_cm3": 1.2e+19, "conduction_bottom_at": "Γ", "distance_to_the_next_conduction_band_eV": 1.89, "hole_mass_mₑ": 7.5, "hole_masses_by_direction_mₑ": {"along a": 2.5, "along c": "over 50", "along b": "over 50"}, "hole_density_of_states_mass_mₑ": 19, "effective_density_of_valence_states_at_300_K_per_cm3": 2e+21, "valence_top_at": "zone-boundary point k = (0, 0.5, 0.5)", "distance_to_the_next_valence_band_eV": 0.0}, "ground_state": {"method": "r²SCAN", "program": "dft", "energy_above_hull_meV_per_atom": 50, "magnetic_order": "none"}, "notes_on_the_results": {"notes": ["The valence band comes within 0.02 eV of its top at Γ too.", "Holes, whose edge lies at the zone-boundary point k = (0, 0.5, 0.5): 2.55 mₑ along a, 250 along c and 450 along b, with a harmonic mean of 7.53. Their band comes within 0.02 eV of that edge at Γ, where the gap counts as direct. Their density-of-states mass, with all bands and valleys, is 18.8 mₑ. At the edge's own wavevector, the next band lies 0.11 eV lower. Among the states within 0.1 eV of the edge, that vertical distance falls to zero."]}, "run_times": {"this_property": ["r²SCAN single point with band energies, 2 runs (12 atoms, 48 k-points): 15 s (bands at 1 k-point) and 28 s (bands at 52 k-points) on 4 vCPUs (Intel Xeon).", "r²SCAN single point with band energies, 4 runs (12 atoms, 48 k-points): from 10 s (bands at 100 k-points) to 25 s (bands at 281 k-points) on 16 vCPUs (Intel Xeon), summing to 70 s.", "BoltzTraP2, band interpolation and Boltzmann transport (12 atoms, 4 bands, 393 irreducible k-points): 4 s on 4 vCPUs (AMD EPYC).", "Together these used 22 vCPU-minutes."]}}